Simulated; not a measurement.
{"formula": "Rh2SiBi", "space_group": "Pmc2_1", "property": "optical response and colour of a metal", "method": {"name": "r²SCAN", "program": "dft", "known_error": "In our tests on 21 metals, its reflectance near 633 nm missed the measured one by 4 percentage points in the median, but by 19 to 28 in copper, TiN and AuAl₂, and in an earlier test by 38 in VN."}, "notes": ["The spectrum is that of independent particles, without local fields or spin–orbit coupling. The free electrons' damping isn't calculated, but taken as 0.1 eV. The transitions between bands are smeared by 0.1 eV, and their lifetimes, which would smooth peaks and dips, are left out.", "A reflectance is a flat surface's at normal incidence, and the colour is that of its mirror reflection in daylight. They and ε are means over polarisations. The film is free-standing and has that mean ε, and the sunlight is AM1.5G. The sphere is far smaller than the wavelength, and a value for a range is a mean over photon energy.", "The lowest plasmon is taken as the first energy at which ε₁ rises through zero with an ε₂ under 2, or under 5 if that zero is sharp. The strongest peak of energy loss can lie far higher. Over 8 eV ε₁ often grazes zero, so the plasmon can be many eV wide, and another zero could have counted. Its energy hasn't been tested against measurement."], "structure": {"cell": {"a": 3.69, "b": 6.703, "c": 5.698}, "sites": [["Rh", "2a", 0, 0.11, -0.0463], ["Rh", "2b", 0.5, 0.473, 0], ["Si", "2a", 0, 0.3811, 0.7133], ["Bi", "2b", 0.5, 0.1555, 0.3084]], "relaxed_in": "r²SCAN", "starting_structure": "a guess, made by putting other elements into a known structure and scaling its cell"}, "values": {"unscreened_plasma_energy_of_free_electrons_eV": 3.42, "least_unscreened_plasma_energy_over_polarisations_eV": 2.5, "polarisation_of_plasmon_and_onset": "along a", "lowest_plasmon_eV": 19.0, "interband_onset_eV": null, "reflectance_percent": {"450 nm": 49, "550 nm": 52, "633 nm": 53, "650 nm": 53}, "permittivity_at_633_nm": {"ε1": 6.6, "ε2": 23}, "interband_ε2": {"0.5 eV": 19, "0.75 eV": 25, "1 eV": 26, "1.25 eV": 26, "1.5 eV": 22, "2 eV": 22, "3 eV": 16, "5 eV": 11}, "colour_CIELAB": {"L*": 77, "a*": 0, "b*": 2, "C*": 2}, "sunlight_absorbed_by_an_opaque_piece_percent": 47, "daylight_through_a_10_nm_film_percent": 22, "width_of_hyperbolic_range_eV": 0.01, "absorption_of_a_small_sphere_in_water_um2_per_um3": {"400 to 700 nm": 12, "700 to 1350 nm": 4.0}, "mean_interband_ε2_from_800_to_2500_nm": 25}, "ground_state": {"method": "r²SCAN", "program": "dft", "energy_above_hull_meV_per_atom": 219, "magnetic_order": "none"}, "notes_on_the_results": {"notes": ["The free electrons' plasma energy is 3.42 eV (4.7 along a, 2.5 along b and 2.5 along c). The plasmon is given for light polarised along a, where the crystal conducts best. That polarisation's ε₁ first rises through zero at 0.76 eV, but with an ε₂ of 32 that is too damped to count as a plasmon. The lowest zero that is sharp, or has little loss, is the plasmon at 19.00 eV.", "Up to 8 eV, the mean ε₂ of the transitions between bands has a local peak of 31 at 1.1 eV. For light polarised along a, the ε₂ of the transitions between bands is already over 1 at 0.3 eV, the lowest energy that is looked at, so no onset is given. A clear window, in which it stays under 1 just above the plasmon, is looked for only where the plasmon lies under 5 eV.", "At 633 nm, depending on the polarisation, it reflects 54% along a, 57% along b and 48% along c, a contrast of 9 points.", "The absorption of a small sphere of it in water has no strong, clear peak between 0.5 and 5 eV, but rises to 44 μm² per μm³ by 5 eV. The sphere's plasmon needs ε₁ near −3.5 and a small ε₂.", "From 3.96 eV to 5.26 eV, ε₁ is negative for one polarisation and positive for another, and that is the widest of several such stretches. But to count as hyperbolic it has to be larger in size than ε₂ in both, and no such range is 0.05 eV wide. Within that stretch it comes nearest at 5.12 eV, where ε is −1.2 + 11i along a, 1.1 + 11i along b and −0.75 + 12i along c."]}, "run_times": {"this_property": ["r²SCAN single point with independent-particle optics (8 atoms, 420 k-points, 210-point k-mesh for the optics, 116 bands, k·p interpolation between the k-points): 82 s on 4 vCPUs (AMD EPYC)."]}}